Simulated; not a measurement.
{"formula": "La4Co3Ga16", "space_group": "P4/mmm", "property": "Bader charges", "method": {"name": "r²SCAN, with Bader's analysis of the density", "program": "our DFT code", "known_error": "In our tests on over 100 crystals, our DFT code's and VASP's mean charges of an element differed by 0.01 e in the median, and by about 0.3 e at most, in perchlorates, where our DFT code's match a calculation with all the electrons."}, "notes": ["Sites are numbered by element in the order of the structure's list, and are given only where an element's atoms differ by 0.05 e or more.", "A Bader charge is not an oxidation state: in a salt it's usually smaller, and in an alloy it also counts how the atoms share the space.", "Our own script averages the atoms' charges, and gives any maximum of the density on a bond between two like atoms of a non-metal or metalloid to those atoms.", "Electrons between the atoms, as in an electride, count as an atom's unless the density has a maximum there.", "The remaining notes are on the crystal's structure and ground state.", "r²SCAN puts the magnetic metals Cr, Fe and Co too low in energy beside many of their compounds, so one that has been made can seem unstable, most of all where that element is among its competing phases."], "values": {"mean_charges_e": {"La": 1.28, "Co": -0.47, "Ga": -0.23}, "charges_of_unlike_sites_e": {"Co1": -0.38, "Co2": -0.52, "Ga1": -0.39, "Ga2": -0.48, "Ga3": -0.33, "Ga4": -0.08}, "mean_basin_volumes_Å3": {"La": 20.9, "Co": 15.0, "Ga": 19.0}}, "structure": {"cell": {"a": 6.151, "c": 11.429}, "sites": [["La", "4i", 0, 0.5, 0.1979], ["Co", "1a", 0, 0, 0], ["Co", "2e", 0, 0.5, 0.5], ["Ga", "2g", 0, 0, 0.2228], ["Ga", "2h", 0.5, 0.5, 0.1837], ["Ga", "4j", 0.2815, 0.2815, 0], ["Ga", "8r", 0.247, 0.247, 0.3902]], "relaxed_in": "r²SCAN", "starting_structure": "a calculated one from the Alexandria database"}, "ground_state": {"method": "r²SCAN", "program": "our DFT code", "energy_above_hull_meV_per_atom": 68, "magnetic_order": "none"}, "run_times": {"this_property": ["Our DFT code, r²SCAN single point with Bader charges (23 atoms, 192 k-points): 14 s on 16 vCPUs (AMD EPYC)."]}}